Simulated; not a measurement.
{"formula": "K4NaCuO2Se", "space_group": "P4/mmm", "property": "orbital make-up of the electronic states", "method": {"name": "r²SCAN+rVV10, with Löwdin's projections of the states", "program": "our DFT code", "known_error": "In our tests on 61 crystals, our DFT code and VASP agreed within 0.05 eV on a centre and 1 point on a share nine times in ten, but another choice of orbitals often changes a share by 10 to 60% of itself, and typically moves a centre by 0.1 eV, or by 0.3 for an early metal's d and 0.7 for a metal's p."}, "notes": ["Our DFT code projects the states on free atoms' orbitals, made orthogonal by Löwdin's method, and our own script averages over energy, so counts and shares are approximate.", "A shell's centre is the mean energy of the middle 80% of its filled states, over all its element's atoms, and its marks are the means around their 10% and 90% points. Its count includes its share of the bonds, so a formally empty shell has one too.", "What a shell has below the lowest energy that is counted, as in the 2s bands of N, O and F, is left out, so its count can be short.", "Energies are from the valence-band top, and states are counted down to −12 eV, or −17 for K 3p. A shell may have gaps between its marks, so its centre is a mean and needn't be a level. Weight in a distant band can pull a mark far out, and the centre too.", "The shares of the highest filled and the lowest empty state are means over any states that are degenerate with them. Those within 0.3 eV can differ, since a flatter band nearby can outweigh that state.", "These states are calculated without spin–orbit coupling, which would split Se 4p.", "The remaining notes are on the crystal's structure and ground state.", "r²SCAN binds monovalent Cu in oxides too weakly against divalent Cu and the metal, by about 0.1 eV for each Cu atom in our test against measurement. So it makes Cu₂O unstable against CuO and Cu, though the real one is stable.", "r²SCAN+rVV10 puts Cu's and Ag's filled d levels too high, so such a compound's gap is typically 0.6 to 1.1 eV too narrow, and can close."], "caution": "Some of these results are doubtful; see the notes after them.", "structure": {"cell": {"a": 5.329, "c": 8.046}, "sites": [["K", "4i", 0, 0.5, 0.2516], ["Na", "1a", 0, 0, 0], ["Cu", "1b", 0, 0, 0.5], ["O", "2g", 0, 0, 0.2784], ["Se", "1c", 0.5, 0.5, 0]], "relaxed_in": "r²SCAN+rVV10", "starting_structure": "a calculated one from the Open Quantum Materials Database"}, "values": {"filled_shells": {"K 3p": {"electrons_per_atom": 6.0, "centre_eV": -13.86, "lower_mark_eV": -14.1, "upper_mark_eV": -13.6}, "Cu 3d": {"electrons_per_atom": 9.5, "centre_eV": -1.86, "lower_mark_eV": -3.5, "upper_mark_eV": -0.2}, "O 2p": {"electrons_per_atom": 5.3, "centre_eV": -2.23, "lower_mark_eV": -4.0, "upper_mark_eV": -0.2}, "Se 4p": {"electrons_per_atom": 5.3, "centre_eV": -1.33, "lower_mark_eV": -1.6, "upper_mark_eV": -1.2}}, "shares_within_0.3_eV_of_the_valence_band_top_percent": {"O 2p": 51, "Cu 3d": 44, "Se 4p": 1, "the rest": 4}, "shares_within_0.3_eV_of_the_conduction_band_bottom_percent": {"O 2p": 9, "Cu 3d": 6, "Se 4p": 3, "the rest": 82}, "shares_of_the_highest_filled_state_percent": {"O 2p": 56, "Cu 3d": 39, "Se 4p": 2, "the rest": 3}, "shares_of_the_lowest_empty_state_percent": {"Cu 3d": 17, "O 2p": 5, "the rest": 78}}, "ground_state": {"method": "r²SCAN+rVV10", "program": "our DFT code", "energy_above_hull_meV_per_atom": 32, "magnetic_order": "none"}, "notes_on_the_results": {"notes": ["The highest energy at which K 3p holds most of the states is −13.48 eV, and the next band begins 2.05 eV above that.", "The rest of the states lies in shells that aren't named, such as most elements' outer s, or in no orbital, as between the atoms. At the conduction-band bottom it is so large that the named shells are a poor description. Most metals' empty p shells aren't projected on, so their neighbours' counts and shares take in part of that weight."]}, "run_times": {"this_property": ["Our DFT code, r²SCAN+rVV10 single point with density of states (9 atoms, 75 k-points, 847-point k-mesh for the density of states): 9 s on 16 vCPUs (Intel Xeon)."]}}